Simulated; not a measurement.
{"formula": "La6N4Te", "space_group": "Cmcm", "property": "Bader charges", "method": {"name": "r²SCAN, with Bader's analysis of the density", "program": "our DFT code", "known_error": "In our tests on over 100 crystals, our DFT code's and VASP's mean charges of an element differed by 0.01 e in the median, and by about 0.3 e at most, in perchlorates, where our DFT code's match a calculation with all the electrons."}, "notes": ["Sites are numbered by element in the order of the structure's list, and are given only where an element's atoms differ by 0.05 e or more.", "A Bader charge is not an oxidation state: in a salt it's usually smaller, and in an alloy it also counts how the atoms share the space.", "Our own script averages the atoms' charges, and gives any maximum of the density on a bond between two like atoms of a non-metal or metalloid to those atoms.", "Electrons between the atoms, as in an electride, count as an atom's unless the density has a maximum there.", "The values leave out spin–orbit coupling.", "The remaining notes are on the crystal's structure and ground state.", "r²SCAN can give a metal moments that are too large, or that the real one lacks, and can choose the wrong order."], "caution": "The crystal's structure or ground state is in some doubt; see the notes after the results.", "structure": {"cell": {"a": 3.902, "b": 12.637, "c": 19.936}, "sites": [["La", "4a", 0, 0, 0], ["La", "4c", 0, 0.1315, 0.25], ["La", "8f", 0, 0.2783, 0.5759], ["La", "8f", 0, 0.4593, 0.1426], ["N", "8f", 0, 0.0801, 0.1228], ["N", "8f", 0, 0.3566, 0.0368], ["Te", "4c", 0, 0.8335, 0.25]], "relaxed_in": "r²SCAN", "starting_structure": "a calculated one from the Alexandria database"}, "values": {"mean_charges_e": {"La": 1.46, "N": -1.83, "Te": -1.41}, "charges_of_unlike_sites_e": {"La1": 1.56, "La2": 1.09, "La3": 1.6, "La4": 1.45}, "mean_basin_volumes_Å3": {"La": 23.1, "N": 17.1, "Te": 38.6}}, "ground_state": {"method": "r²SCAN", "program": "our DFT code", "energy_above_hull_meV_per_atom": 44, "magnetic_order": "ferromagnetic", "kind_of_order_is_decided_in_this_method": false}, "notes_on_the_results": {"notes": ["The remaining notes are on the crystal's structure and ground state.", "The magnetic order is undecided, since a rougher run with opposed spins, which are slight within the atomic spheres, ended near or below parallel spins and wasn't followed up."]}, "run_times": {"this_property": ["Our DFT code, r²SCAN single point with Bader charges, 2 runs (22 atoms, 216 k-points, spin-polarised): 1.7 to 2.5 min each on 16 vCPUs (AMD EPYC)."]}}